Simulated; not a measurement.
{"formula": "NiAl2Se4", "space_group": "R-3m", "property": "magnetic ground state among collinear orders", "method": {"name": "r²SCAN+rVV10", "program": "dft", "known_error": "On insulators without a U in our tests, it told rightly whether a magnet has a net moment or is an antiferromagnet in 124 of 135, missed measured ordered moments by 0.4 μB on average, and gave an order to 9 of 22 that really have none. Its competing phases and elements may have used any of our builds. Put on one zero, their energies agreed within 0.13 meV per atom in nine of ten, but about one magnetic run in fifty ended in another state."}, "notes": ["The moments are spins alone, and a site's is that within a sphere whose radius is about 0.4 of its atom's shortest bond.", "A label such as Se2 counts that element's sites, in the structure's order.", "Without a U, the gap in r²SCAN+rVV10 of a compound with moments on an open d shell can be several times too narrow."], "caution": "Some of these results are doubtful; see the notes after them.", "values": {"magnetic_order": "antiferromagnetic", "kind_of_order_is_decided_in_this_method": true, "net_moment_μB_per_formula_unit": 0.0, "site_moments_μB": {"Ni": [1.35, -1.35], "Se2": [0.04, -0.04]}, "list_of_orders": [{"order": "the ground state's order (spins opposed in 2/3 of the Ni–Ni pairs at 3.78 Å, 1/3 at 6.55 Å and 2/3 at 12.90 Å)", "energy_meV_per_magnetic_atom": -33}, {"order": "spins opposed in 2/3 of the Ni–Ni pairs at 3.78 Å, 2/3 at 6.55 Å and 1/3 at 12.90 Å", "energy_meV_per_magnetic_atom": -6.2}, {"order": "spins opposed in 2/3 of the Ni–Ni pairs at 3.78 Å, 2/3 at 6.55 Å and 2/3 at 12.90 Å", "energy_meV_per_magnetic_atom": -6.1}, {"order": "spins opposed in none of the Ni–Ni pairs at 3.78 Å, none at 6.55 Å and all at 12.90 Å", "energy_meV_per_magnetic_atom": -0.2}, {"order": "parallel spins", "energy_meV_per_magnetic_atom": 0}]}, "structure": {"cell": {"a": 3.778, "c": 38.196}, "sites": [["Ni", "3a", 0, 0, 0], ["Al", "6c", 0, 0, 0.2395], ["Se", "6c", 0, 0, 0.1226], ["Se", "6c", 0, 0, 0.3001]], "relaxed_in": "r²SCAN+rVV10", "starting_structure": "a calculated one from the Alexandria database"}, "ground_state": {"method": "r²SCAN+rVV10", "program": "dft", "energy_above_hull_meV_per_atom": 9}, "notes_on_the_results": {"notes": ["By their coarse meshes of k-points, the list's energies can be several meV off.", "Spins are opposed in 2/3 of the Ni–Ni pairs at 3.78 Å.", "This is the lowest state found from six collinear starts. The list's distances and energies, per Ni, are from rougher runs with fewer k-points, on the structure relaxed from parallel spins. With the two compared states relaxed and with the full k-points, this state lies 36 meV per Ni below parallel spins. The list leaves out the state without moments, which lies at +643.", "By our own fit to the orders' energies, the couplings compete. So a non-collinear order, which this search leaves out, is likely to be lower.", "In its magnetic order, a distortion strains the crystal by up to 0.3% and shifts atoms by up to 0.03 Å, which is averaged out in the structure that is given."]}}